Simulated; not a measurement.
{"formula": "Rh2MnSb", "space_group": "Fm-3m", "property": "optical response and colour of a metal", "method": {"name": "r²SCAN", "program": "dft", "known_error": "In our tests on 21 metals, its reflectance near 633 nm missed the measured one by 4 percentage points in the median, but by 19 to 28 in copper, TiN and AuAl₂, and in an earlier test by 38 in VN."}, "notes": ["The spectrum is that of independent particles, without local fields or spin–orbit coupling. The free electrons' damping isn't calculated, but taken as 0.1 eV. The transitions between bands are smeared by 0.1 eV, and their lifetimes, which would smooth peaks and dips, are left out.", "A reflectance is a flat surface's at normal incidence, and the colour is that of its mirror reflection in daylight. They and ε are means over polarisations. The film is free-standing and has that mean ε, and the sunlight is AM1.5G. The sphere is far smaller than the wavelength, and a value for a range is a mean over photon energy.", "These are the figures of the magnetic order that is given, and can change much with that order. The plasma energy and colour can be far off if the moments are false.", "The lowest plasmon is taken as the first energy at which ε₁ rises through zero with an ε₂ under 2, or under 5 if that zero is sharp. The strongest peak of energy loss can lie far higher. Over 8 eV ε₁ often grazes zero, so the plasmon can be many eV wide, and another zero could have counted. Its energy hasn't been tested against measurement.", "The remaining notes are on the crystal's structure and ground state.", "r²SCAN can give a metal moments that are too large, or that the real one lacks, and can choose the wrong order."], "caution": "The crystal's structure or ground state is in some doubt; see the notes after the results.", "values": {"unscreened_plasma_energy_of_free_electrons_eV": 5.48, "lowest_plasmon_eV": 17.94, "interband_onset_eV": null, "reflectance_percent": {"450 nm": 38, "550 nm": 40, "633 nm": 41, "650 nm": 41}, "permittivity_at_633_nm": {"ε1": 6.3, "ε2": 13}, "interband_ε2": {"0.5 eV": 17, "0.75 eV": 8.1, "1 eV": 6.1, "1.25 eV": 7.5, "1.5 eV": 7.1, "2 eV": 12, "3 eV": 15, "5 eV": 8.7}, "colour_CIELAB": {"L*": 70, "a*": 0, "b*": 1, "C*": 1}, "sunlight_absorbed_by_an_opaque_piece_percent": 50, "daylight_through_a_10_nm_film_percent": 34, "absorption_of_a_small_sphere_in_water_um2_per_um3": {"400 to 700 nm": 13, "700 to 1350 nm": 11}, "mean_interband_ε2_from_800_to_2500_nm": 8.0}, "structure": {"cell": {"a": 6.281}, "sites": [["Rh", "8c", 0.25, 0.25, 0.25], ["Mn", "4a", 0, 0, 0], ["Sb", "4b", 0.5, 0.5, 0.5]], "relaxed_in": "r²SCAN", "starting_structure": "a calculated one from the Alexandria database"}, "ground_state": {"method": "r²SCAN", "program": "dft", "energy_above_hull_meV_per_atom": 61, "magnetic_order": "ferromagnetic"}, "notes_on_the_results": {"notes": ["The mean ε₁ first rises through zero at 1.40 eV, but with an ε₂ of 7.4 that is too damped to count as a plasmon. The lowest zero that is sharp, or has little loss, is the plasmon at 17.94 eV.", "Up to 8 eV, the mean ε₂ of the transitions between bands has local peaks of 15 at 3.1 eV, 8.0 at 6.2 eV and 8.5 at 7.4 eV. It is already over 1 at 0.3 eV, the lowest energy that is looked at, so no onset is given. A clear window, in which it stays under 1 just above the plasmon, is looked for only where the plasmon lies under 5 eV.", "Between 0.5 and 5 eV, a small sphere of it in water absorbs with its most prominent peak at 1.35 eV, where its cross-section for each volume is 18 μm² per μm³ and ε is −1.9 + 7.7i. By 5 eV that cross-section has risen further, to 59. The sphere's plasmon needs ε₁ near −3.5 and a small ε₂.", "The remaining notes are on the crystal's structure and ground state.", "Another structure of this formula, one from Alexandria in space group I4/mmm, lies 32 meV per atom below the crystal."]}, "run_times": {"this_property": ["r²SCAN single point with independent-particle optics (4 atoms, 15×15×15 k-mesh, 71 bands, k·p interpolation between the k-points, spin-polarised): 98 s on 4 vCPUs (Intel Xeon)."]}}